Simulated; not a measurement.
{"title": "Solution and diffusion of N in amorphous Ta₅₀C₂₅N₂₅", "host": "amorphous Ta₅₀C₂₅N₂₅", "guest": "N", "method": "Plane-wave PAW DFT in VASP 6.6.1, as means over periodic cells of 100 to 120 atoms that learned potentials quenched. The learned potential PET-MAD-S 1.6 mapped the guest's sites and hops. r²SCAN chose among them, and relaxed the lowest site and the highest saddle. PBEsol and RPBE are single points on those structures, scaled to their own volumes of the host, and may themselves prefer others. The searches, relaxations and vibrations used 400 eV, the k-point (¼, ¼, ¼), Gaussian smearing of 0.15 eV and, for most elements, cheaper PAW files. The final single points used 500 eV, a shifted 2×2×2 mesh and smearing of 0.1 eV, extrapolated to none, with the files C_GW_new, N_GW_new, Ta_pv. Atoms were moved without spin. r²SCAN's final run was repeated from starting moments for the glass alone, and for another structure if that or a rough test of its own gained over 0.01 eV. The lower counts, and the other methods have no spin. r²SCAN favours moments, so a few μB in a cell needn't mean that the real glass is magnetic. The potential's own forces on the glass alone were subtracted from it, and we added weak springs against the glass's rearrangements, which it puts too low. Sites and tops were ranked by DFT's single points, less the potential's estimate of their further relaxation, and it also chose the steps of DFT's relaxations. The highest saddle was converged on DFT's forces, has a negative curvature along its mode, and was relaxed to both sides. The energies of the other sites and tops are r²SCAN's single points at structures that the potential relaxed, and so are too high, and can lie over the converged saddle. The chain's neighbours and jumps are all the potential's, and its sample of places is spread evenly over the potential's ranking.", "lab_check": "This sort of case hasn't been checked against measurements. For H in metallic glasses, the same calculation mostly gave barriers that were too high, by 30 to 80%, and too low a D.", "known_errors": "Six cells with H, O or F were repeated in r²SCAN in four ways: on a 3×3×3 mesh, at 600 eV with more exact PAW files, relaxed on the final settings, and in a second program (our DFT code). The activation energy of diffusion moved by at most 0.08 eV or 6%, and the solution energy by at most 0.03 eV or 14% for H, and 0.11 eV or 3% for O and F. The search can err by more. A harder map, from another seed, changed neither energy in three cells with H. In six with O or F it left the solution energy alone, and changed the activation energy by −7 to +3%, or once by −13% through a fall of the glass's own. In three with Cl it moved the solution energy by −0.9 to +0.2 eV (up to 70%), and the activation energy by −8 to +39%. Relaxing four more sites in DFT gave a lower total energy in 2 of 12 cells with O or F, by 8 and 24% of the activation energy, perhaps through falls of the glass's own. No other guest had these tests. They came before a further search, with the guest in each host atom's place, which a cell names if it had it. Between the cells of one glass, the activation energy of diffusion has a standard deviation of about 15%. The solution energy's is 0.06 eV for H in alloys and 0.2 eV in nitrides and carbides (of a typical 0.4 eV), 0.2 to 0.3 eV for N, O and F (about 10%), 0.3 to 0.4 eV for B, C and Cl (35 to 50%), and 0.2, 0.45 and 0.7 eV for He, S and Ar (about 20%). Br's is 0.7 eV, as large as its typical value. A smaller difference between two hosts may be chance.", "the_host": {"cells": "3 periodic cells with no surface, chosen from four or five for a low energy and no strong Bragg peak, though so small a cell can be partly ordered or demixed. Learned potentials quenched them from the melt (NEP89, under 1 GPa, at about 800 K/ps; PET-MAD-S 1.6 at about 400 K/ps), with springs to keep hot anions from pairing. The learned PET-MAD-S 1.6 annealed each briefly and kept whichever of 370 or more local disturbances, swaps of unlike atoms among them, lowered it, and r²SCAN relaxed it to about zero stress, in our DFT code, which also gave its density and modulus. Such a glass can still settle further, and a deposited film can be more porous, less pure or crystalline.", "atoms_in_a_cell": {"C": 28, "N": 28, "Ta": 56}, "density_g_cm3": 13.26, "rough_bulk_modulus_GPa": 240.0}, "definitions": "The guest is one added, neutral atom in a cell of fixed size. No atom is taken out, so a slow reaction with the film could end lower. Its solution energy is that of the lowest site found, over the glass and one atom's share of N₂ gas, in the same method. The activation energy of permeation is that of the highest saddle on the lowest chain of hops found that repeats without end, in whichever direction is easiest, from the same zero, and can be negative. That of diffusion is the difference of the two. Both are for a dilute guest that has found the lowest site, with no pores, surfaces or other guests, and none of the three includes vibrations. A chain restores the glass once in each period, so any easier way that leaves it changed, as by trading places with its atoms, is missed. Sites at which the potential shows that the glass has had a fall of its own aren't used. Where DFT still finds that the glass's moves at the site or the saddle lower it without the guest, that energy counts from the lower glass. The guest's own damage can hide such a fall, and none is taken out of the total energies of the chain and the other places. Vibrations are the guest's own, harmonic, with the host held, and at the saddle the two highest count. All three can be real there, since the unstable mode also moves the host. A zero-point term is to be added to its energy. D can be off by several orders of magnitude, and by most when cold. It's the chain's mean squared jump times the quantum harmonic rate from the lowest site over the highest saddle, with no tunnelling, no other sites filled and no other saddles. Its mean over the cells is geometric. A partial volume comes from the rise in pressure and the host's rough bulk modulus, and so does the estimated change at a relaxed volume, which isn't included in any value. Neighbours are at most 15% farther than the nearest atom, or 28% once each distance is divided by the sum of the two covalent radii. atoms_near gives the x, y and z from the guest, in Å, of the atoms within 3.4 Å. Charges are Bader's.", "means_over_the_cells": {"solution_energy_eV": {"r²SCAN": -1.93, "PBEsol": -2.07, "RPBE": -1.3}, "activation_energy_of_permeation_eV": {"r²SCAN": 1.43, "PBEsol": 1.17, "RPBE": 1.73}, "activation_energy_of_diffusion_eV": {"r²SCAN": 3.38, "PBEsol": 3.27, "RPBE": 3.06}, "zero-point_terms_eV": {"r²SCAN": {"solution_energy": 0.02, "activation_energy_of_permeation": 0.0, "activation_energy_of_diffusion": -0.02}}, "log10_of_D_in_m²_per_s": {"25 °C": {"r²SCAN": -63.6, "PBEsol": -61.8, "RPBE": -58.1, "spread": 5.4}, "100 °C": {"r²SCAN": -52.1, "PBEsol": -50.7, "RPBE": -47.8, "spread": 4.3}, "400 °C": {"r²SCAN": -31.8, "PBEsol": -31.0, "RPBE": -29.4, "spread": 2.4}}, "log10_of_the_ideal_gas's_pressure_in_bar_that_half_fills_the_lowest_site": {"25 °C": {"r²SCAN": -56.1, "PBEsol": -60.9, "RPBE": -35.0, "spread": 25.8}, "100 °C": {"r²SCAN": -42.9, "PBEsol": -46.8, "RPBE": -26.1, "spread": 20.6}, "400 °C": {"r²SCAN": -19.8, "PBEsol": -21.9, "RPBE": -10.5, "spread": 11.4}}}, "methods_agree_on_the_sign_of": {"solution_energy": true, "activation_energy_of_permeation": true}, "methods'_spread_as_a_%_of_the_activation_energy_of_diffusion": 10, "by_cell": {"cell 1": {"search": "On the potential, 220 starts, 100 shakes of the lower sites and 763 rough paths gave sites at 155 places over 1 Å apart, and 71 saddles. No saddles were found to join 29 of the paths that were refined, which count by their highest points. In its further search for the lowest site, 1429 starts had the guest in a host atom's place, and that atom in a hole beside it.", "solution_energy_eV": {"r²SCAN": -1.79, "PBEsol": -1.85, "RPBE": -1.12}, "activation_energy_of_permeation_eV": {"r²SCAN": 1.47, "PBEsol": 1.16, "RPBE": 1.74}, "activation_energy_of_diffusion_eV": {"r²SCAN": 3.26, "PBEsol": 3.0, "RPBE": 2.86}, "r²SCAN": {"lowest_site": {"neighbours_Å": "Ta 2.00, Ta 2.11, Ta 2.24, Ta 2.35, Ta 2.37", "charge_e": -1.58, "cell's_moment_μB": {"with_the_guest": 0.0, "glass_alone": 0.0}, "wavenumbers_per_cm": "383, 495, 708", "partial_volume_Å³": 2.7, "estimated_change_at_a_relaxed_volume_eV": -0.01, "host's_largest_move_Å": "C 3.27", "without_the_guest": "the glass relaxes to another state, at -0.04 eV on the searches' settings", "atoms_near": "Ta 1.47 1.12 -0.76; Ta 0.32 -1.61 -1.32; Ta -2.03 0.23 -0.91; N -1.96 -0.88 0.94; Ta -0.12 -1.78 1.53; Ta -1.08 1.09 1.81; N 2.76 0.21 0.60; N 1.56 -2.38 0.32; N -1.05 -0.72 -2.65; C 1.93 -0.64 -2.27; N -0.30 -0.46 3.12; C -1.24 1.92 -2.24"}, "highest_saddle": {"neighbours_Å": "Ta 2.01, C 2.06, Ta 2.09, Ta 2.13", "charge_e": -1.26, "cell's_moment_μB": {"with_the_guest": 0.0, "glass_alone": 0.0}, "wavenumbers_per_cm": "169, 459, 612", "partial_volume_Å³": 4.4, "estimated_change_at_a_relaxed_volume_eV": -0.04, "host's_largest_move_Å": "N 0.62", "without_the_guest": "the glass relaxes back", "atoms_near": "Ta -0.39 1.83 0.72; C 1.89 0.31 -0.75; Ta 0.65 -1.26 -1.54; Ta -0.08 -1.46 1.54; C -1.79 1.38 -1.09; N -2.02 -1.10 1.32; N 1.35 -0.28 2.27; C 1.18 -2.56 0.23; C -0.81 2.28 -1.53; Ta -2.97 0.47 0.39; N -0.19 0.05 -3.07; Ta 2.87 -0.87 0.84; C -1.35 -2.28 -1.75; Ta 1.28 1.57 -2.50; C -1.64 1.54 2.52"}, "total_energies_over_the_lowest_site's_on_the_searches'_settings_eV": {"an_even_sample_of_the_places": [["5 Ta", 1.06], ["5 Ta", 2.05], ["4 Ta", 2.18], ["1 N, 4 Ta", 3.08], ["1 C, 3 Ta", 3.09], ["1 C, 5 Ta", 3.5], ["1 C, 4 Ta", 4.2], ["1 C, 4 Ta", 4.24], ["1 N, 3 Ta", 4.38], ["1 N, 3 Ta", 5.49]], "one_period_of_the_chain": [{"from": "1 C, 3 Ta", "site_eV": 2.7, "jump_Å": 1.5, "through": "1 C, 3 Ta", "converged_saddle_eV": 3.27}, {"from": "1 C, 4 Ta", "site_eV": 2.27, "jump_Å": 2.2, "through": "1 C, 2 Ta", "top_eV": 3.33}, {"from": "1 C, 3 Ta", "site_eV": 3.06, "jump_Å": 0.9, "through": "1 C, 5 Ta", "top_eV": 3.19}, {"from": "1 C, 4 Ta", "site_eV": 2.7, "jump_Å": 0.3, "through": "1 C, 4 Ta", "top_eV": 3.08}, {"from": "4 Ta", "site_eV": 2.13, "jump_Å": 1.0, "through": "3 Ta", "top_eV": 2.37}, {"from": "4 Ta", "site_eV": 2.35, "jump_Å": 1.1, "through": "1 C, 4 Ta", "top_eV": 3.26}, {"from": "1 C, 2 Ta", "site_eV": 3.05, "jump_Å": 0.4, "through": "1 C, 2 Ta", "top_eV": 3.02}, {"from": "1 C, 3 Ta", "site_eV": 2.92, "jump_Å": 0.8, "through": "1 C, 2 Ta", "top_eV": 2.88}, {"from": "1 C, 3 Ta", "site_eV": 2.81, "jump_Å": 0.2, "through": "1 C, 3 Ta", "top_eV": 2.94}, {"from": "1 C, 3 Ta", "site_eV": 2.88, "jump_Å": 1.7, "through": "1 C, 3 Ta", "top_eV": 3.46}, {"from": "1 N, 4 Ta", "site_eV": 2.51, "jump_Å": 1.5, "through": "3 Ta", "top_eV": 3.25}, {"from": "1 N, 4 Ta", "site_eV": 2.85, "jump_Å": 1.3, "through": "1 C, 4 Ta", "top_eV": 3.54}, {"from": "1 C, 3 Ta", "site_eV": 2.86, "jump_Å": 3.2, "through": "1 C, 4 Ta", "rough_path's_top_eV": 3.27}, {"from": "4 Ta", "site_eV": 1.34, "jump_Å": 1.7, "saddle": "none on the potential"}, {"from": "5 Ta", "site_eV": 0.49, "jump_Å": 2.7, "through": "1 C, 4 Ta", "top_eV": 2.67}, {"from": "1 C, 5 Ta", "site_eV": 2.35, "jump_Å": 0.1, "through": "1 C, 5 Ta", "top_eV": 3.4}, {"from": "1 C, 5 Ta", "site_eV": 3.07, "jump_Å": 1.5, "through": "1 C, 4 Ta", "top_eV": 3.5}, {"from": "1 C, 4 Ta", "site_eV": 2.88, "jump_Å": 0.4, "through": "1 C, 4 Ta", "top_eV": 2.98}, {"from": "4 Ta", "site_eV": 1.93, "jump_Å": 1.4, "through": "3 Ta", "top_eV": 2.41}, {"from": "4 Ta", "site_eV": 2.2, "jump_Å": 0.6, "through": "4 Ta", "top_eV": 2.23}, {"from": "5 Ta", "site_eV": 2.1, "jump_Å": 0.3, "through": "5 Ta", "top_eV": 2.48}, {"from": "5 Ta", "site_eV": 1.07, "jump_Å": 2.3, "through": "2 Ta", "rough_path's_top_eV": 2.26}, {"from": "4 Ta", "site_eV": 1.03, "jump_Å": 2.4, "through": "1 C, 2 Ta", "top_eV": 3.31}, {"from": "1 C, 3 Ta", "site_eV": 2.32, "jump_Å": 0.9, "through": "1 C, 3 Ta", "top_eV": 2.82}]}}}, "cell 2": {"search": "On the potential, 220 starts, 100 shakes of the lower sites and 800 rough paths gave sites at 150 places over 1 Å apart, and 39 saddles. No saddles were found to join 28 of the paths that were refined, which count by their highest points. Of its 270 minima, 3 weren't used, as the glass there had made a move that, on the potential, also lowers it without the guest. In its further search for the lowest site, 1419 starts had the guest in a host atom's place, and that atom in a hole beside it.", "solution_energy_eV": {"r²SCAN": -1.88, "PBEsol": -2.0, "RPBE": -1.27}, "no_activation_energy": "DFT converged no saddle at the highest top of the lowest chain. r²SCAN's single point at the potential's structure for that top lies 3.86 eV over the lowest site, in total energy on the searches' settings.", "r²SCAN": {"lowest_site": {"neighbours_Å": "Ta 2.10, Ta 2.14, Ta 2.15, Ta 2.19, Ta 2.25", "charge_e": -1.62, "cell's_moment_μB": {"with_the_guest": 0.0, "glass_alone": 0.0}, "wavenumbers_per_cm": "467, 588, 645", "partial_volume_Å³": 4.3, "estimated_change_at_a_relaxed_volume_eV": -0.01, "host's_largest_move_Å": "C 0.69", "without_the_guest": "the glass relaxes to another state, at +0.31 eV on the searches' settings", "atoms_near": "Ta 0.48 1.85 0.87; Ta -0.65 -1.99 -0.43; Ta -1.05 -0.29 1.86; Ta -1.72 1.00 -0.92; Ta 1.65 0.35 -1.49; N 0.87 -1.59 -2.00; C -1.90 1.49 1.23; C -0.12 1.26 -2.44; C 2.56 1.00 0.42; N -1.91 -1.02 -1.96; C -2.24 -1.78 1.08; N 0.78 -0.56 2.94"}, "total_energies_over_the_lowest_site's_on_the_searches'_settings_eV": {"an_even_sample_of_the_places": [["4 Ta", 1.55], ["1 C, 4 Ta", 2.02], ["1 C, 4 Ta", 3.03], ["1 C, 4 Ta", 2.76], ["1 C, 3 Ta", 3.39], ["1 C, 3 Ta", 3.79], ["1 C, 6 Ta", 3.82], ["1 N, 3 Ta", 3.96], ["2 C, 4 Ta", 4.81], ["1 N, 3 Ta", 5.47]]}}}, "cell 3": {"search": "On the potential, 220 starts, 100 shakes of the lower sites and 785 rough paths gave sites at 153 places over 1 Å apart, and 55 saddles. No saddles were found to join 21 of the paths that were refined, which count by their highest points. In its further search for the lowest site, 1454 starts had the guest in a host atom's place, and that atom in a hole beside it.", "solution_energy_eV": {"r²SCAN": -2.11, "PBEsol": -2.36, "RPBE": -1.53}, "activation_energy_of_permeation_eV": {"r²SCAN": 1.38, "PBEsol": 1.18, "RPBE": 1.73}, "activation_energy_of_diffusion_eV": {"r²SCAN": 3.5, "PBEsol": 3.54, "RPBE": 3.25}, "r²SCAN": {"lowest_site": {"neighbours_Å": "Ta 2.02, Ta 2.06, Ta 2.12, Ta 2.27, Ta 2.58", "charge_e": -1.62, "cell's_moment_μB": {"with_the_guest": 0.0, "glass_alone": 0.0}, "wavenumbers_per_cm": "372, 492, 718", "partial_volume_Å³": 1.5, "estimated_change_at_a_relaxed_volume_eV": -0.01, "host's_largest_move_Å": "C 3.10", "without_the_guest": "the glass relaxes to another state, at +0.33 eV on the searches' settings", "atoms_near": "Ta 0.81 -1.57 -0.98; Ta -1.43 1.47 0.14; Ta 1.52 1.39 0.48; Ta -0.24 -1.08 1.99; Ta 0.27 0.83 -2.42; N 1.10 0.54 2.43; C 0.27 2.57 -1.06; N -0.81 -1.11 -2.48; N -1.97 1.04 -1.81; N -1.85 -2.17 0.71; C 1.94 -0.57 -2.44"}, "highest_saddle": {"neighbours_Å": "C 1.48, Ta 2.06, Ta 2.06, Ta 2.09", "charge_e": -1.46, "cell's_moment_μB": {"with_the_guest": 0.0, "glass_alone": 0.0}, "wavenumbers_per_cm": "325, 674, 769", "partial_volume_Å³": 8.4, "estimated_change_at_a_relaxed_volume_eV": -0.09, "host's_largest_move_Å": "Ta 0.29", "without_the_guest": "the glass relaxes back", "atoms_near": "C 1.34 0.02 -0.62; Ta 0.31 1.49 1.39; Ta -0.45 -0.79 -1.85; Ta -0.67 -1.60 1.16; C 2.17 0.99 0.07; N -1.46 0.34 1.92; Ta -2.67 0.77 -0.04; C -0.57 -2.76 -0.74; Ta 1.27 1.91 -1.84; N 0.48 3.02 0.00; N -0.29 1.03 -2.92; Ta 2.90 -1.13 0.54; C -2.56 -0.52 -1.81; C 1.42 -2.40 1.53"}, "total_energies_over_the_lowest_site's_on_the_searches'_settings_eV": {"an_even_sample_of_the_places": [["4 Ta", 0.53], ["5 Ta", 1.33], ["1 C, 4 Ta", 2.83], ["1 C, 4 Ta", 2.96], ["1 N, 3 Ta", 2.91], ["1 C, 4 Ta", 3.41], ["1 N, 4 Ta", 3.68], ["1 C, 4 Ta", 4.38], ["1 C, 4 Ta", 4.12], ["1 N, 3 Ta", 4.55]], "one_period_of_the_chain": [{"from": "5 Ta", "site_eV": 0.73, "jump_Å": 3.8, "through": "1 C, 3 Ta", "converged_saddle_eV": 3.24}, {"from": "1 C, 4 Ta", "site_eV": 2.81, "jump_Å": 1.7, "saddle": "none on the potential"}, {"from": "6 Ta", "site_eV": 0.39, "jump_Å": 2.8, "through": "3 Ta", "top_eV": 2.47}, {"from": "5 Ta", "site_eV": 0.94, "jump_Å": 1.2, "through": "1 C, 3 Ta", "top_eV": 3.18}, {"from": "1 C, 3 Ta", "site_eV": 2.81, "jump_Å": 0.8, "through": "1 C, 3 Ta", "top_eV": 3.04}, {"from": "1 C, 4 Ta", "site_eV": 3.04, "jump_Å": 1.4, "through": "1 C, 4 Ta", "rough_path's_top_eV": 3.04}, {"from": "1 C, 4 Ta", "site_eV": 2.56, "jump_Å": 2.6, "through": "1 C, 5 Ta", "rough_path's_top_eV": 2.72}, {"from": "5 Ta", "site_eV": 0.36, "jump_Å": 1.3, "through": "4 Ta", "rough_path's_top_eV": 2.32}, {"from": "5 Ta", "site_eV": 2.1, "jump_Å": 1.3, "through": "4 Ta", "top_eV": 2.7}, {"from": "4 Ta", "site_eV": 2.66, "jump_Å": 1.6, "through": "3 Ta", "top_eV": 3.01}, {"from": "5 Ta", "site_eV": 0.84, "jump_Å": 0.1, "through": "5 Ta", "top_eV": 1.55}, {"from": "5 Ta", "site_eV": 0.6, "jump_Å": 1.7, "through": "1 C, 4 Ta", "top_eV": 2.1}, {"from": "1 C, 4 Ta", "site_eV": 1.75, "jump_Å": 1.8, "through": "1 C, 5 Ta", "rough_path's_top_eV": 2.39}, {"from": "1 C, 5 Ta", "site_eV": 2.33, "jump_Å": 2.4, "through": "3 Ta", "rough_path's_top_eV": 3.35}, {"from": "4 Ta", "site_eV": 2.3, "jump_Å": 2.1, "through": "4 Ta", "top_eV": 2.53}, {"from": "4 Ta", "site_eV": 1.29, "jump_Å": 2.2, "through": "3 Ta", "rough_path's_top_eV": 2.35}, {"from": "1 C, 5 Ta", "site_eV": 1.77, "jump_Å": 0.4, "through": "1 C, 5 Ta", "top_eV": 1.91}, {"from": "1 C, 5 Ta", "site_eV": 1.77, "jump_Å": 1.9, "through": "1 C, 3 Ta", "top_eV": 2.83}, {"from": "3 Ta", "site_eV": 1.48, "jump_Å": 2.0, "through": "2 Ta", "top_eV": 2.6}, {"from": "5 Ta", "site_eV": 0.49, "jump_Å": 0.0, "through": "5 Ta", "top_eV": 0.81}]}}}}, "doubts": ["The chain is one on which the added N atom itself travels. Trading places with the host's own N wasn't searched, and may be easier.", "Some of these results are doubtful; see the notes after them."], "notes_on_the_results": {"doubts": ["In cell 1, at the lowest site one of the host's C atoms has moved 3.3 Å, to another place. The search can miss lower sites of that sort, and the way to this one wasn't calculated.", "In cell 3, the guest at another site set off a fall of the glass's own, of 0.42 eV in r²SCAN on the searches' settings, so this cell isn't fully settled. Counted from that lower glass, the site was less deep. That glass's own saddles weren't calculated, so the activation energies are unsure by about as much as the fall.", "In cell 3, at the lowest site one of the host's C atoms has moved 3.1 Å, to another place. The search can miss lower sites of that sort, and the way to this one wasn't calculated.", "The mean activation energies are over only 2 of the 3 cells."]}, "run_times": ["r²SCAN relaxation of the glass alone, in VASP, 3 runs (112 atoms): 256 to 296 s each on 16 vCPUs (AMD EPYC, Intel Xeon).", "a map of the guest's sites and hops on the learned potential PET-MAD-S 1.6, 3 runs (113 atoms): 6,509 to 11,537 s each on 32 vCPUs (AMD EPYC, Intel Xeon).", "r²SCAN single points, relaxations and vibrations at the guest's sites, in VASP, 12 runs (113 atoms): 405 to 2,249 s each on 32 vCPUs (AMD EPYC, Intel Xeon).", "final r²SCAN single point without spin, in VASP, 14 runs (112 to 113 atoms): 543 to 1,529 s each on 32 vCPUs (AMD EPYC, Intel Xeon).", "final r²SCAN single point with spin, in VASP, 3 runs (112 atoms): 1,582 to 1,816 s each on 32 vCPUs (AMD EPYC, Intel Xeon).", "r²SCAN single points with and without spin, in VASP, 11 runs (112 to 113 atoms): 380 to 1,059 s each on 16 vCPUs (AMD EPYC, Intel Xeon).", "final PBEsol single point without spin, in VASP, 14 runs (112 to 113 atoms): 280 to 488 s each on 32 vCPUs (AMD EPYC, Intel Xeon).", "final RPBE single point without spin, in VASP, 14 runs (112 to 113 atoms): 329 to 435 s each on 32 vCPUs (AMD EPYC, Intel Xeon).", "r²SCAN relaxation of the glass with its guest taken out, in VASP, 19 runs (112 atoms): 376 to 1,191 s each on 16 vCPUs (AMD EPYC, Intel Xeon).", "r²SCAN single points, saddles and vibrations along the guest's chains of hops, in VASP, 3 runs (113 atoms): 10,441 to 14,130 s each on 32 vCPUs (AMD EPYC, Intel Xeon).", "the guest in the host's atoms' places, on the learned potential PET-MAD-S 1.6, 3 runs (113 atoms): 1,330 to 1,760 s each on 32 vCPUs (AMD EPYC, Intel Xeon).", "r²SCAN single points of the guest's gas or crystal, in VASP (2 atoms): 238 s on 16 vCPUs (Intel Xeon).", "PBEsol single points of the guest's gas or crystal, in VASP (2 atoms): 214 s on 16 vCPUs (AMD EPYC).", "RPBE single points of the guest's gas or crystal, in VASP (2 atoms): 328 s on 16 vCPUs (AMD EPYC)."]}